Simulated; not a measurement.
{"formula": "EuCu3Fe4O12", "space_group": "Im-3", "property": "refractive index and optical absorption", "method": {"name": "r²SCAN+U by independent particles, moved to HSE06's gap, without excitons, local fields, phonons or spin–orbit coupling", "program": "dft", "known_error": "We have no test on magnets, and in our tests on 54 other crystals with direct gaps over 1.2 eV, it missed the refractive index measured below the gap by 3% on average."}, "notes": ["Spin–orbit coupling, which is left out, splits a partly filled f shell, and may change the gap and this spectrum markedly.", "HSE06 can hold up moments and open a false gap in a compound that is really a metal, as many with one d electron or a mixed valence are.", "The onsets share the error of HSE06's gap. In our tests on 44 magnetic insulators of 3d metals, HSE06 missed the measured gap, mostly an edge of absorption, by 0.7 eV on average, and was usually too wide.", "The remaining notes are on the crystal's structure and ground state.", "The measured crystal that matches it was made under high pressure, and may be only metastable at normal pressure.", "r²SCAN puts Eu's filled 4f levels too high, which narrows the gap of a compound of divalent Eu or closes it, and its volume can be 5% too small. It also binds trivalent Eu too weakly, by about 0.6 eV for each Eu atom beyond its usual error, in our test against measurement. r²SCAN binds monovalent Cu in oxides too weakly against divalent Cu and the metal, by about 0.1 eV for each Cu atom in our test against measurement. So it makes Cu₂O unstable against CuO and Cu, though the real one is stable.", "Beside the open 4f shell of trivalent Ce, Eu or Yb, the gap in r²SCAN+U usually opens at the 4f levels, and was 4 to 8 times too narrow in our tests on five oxides.", "r²SCAN+U can choose the wrong magnetic order, or give one to a crystal that really has none."], "caution": "Some of these results are doubtful; see the notes after them.", "values": {"refractive_index_at_long_wavelengths": 2.74, "electronic_permittivity": 7.53, "refractive_index_at_589_nm": 3.39, "abbe_number": null, "onset_of_direct_absorption_at_1_per_μm_eV": 2.0, "onset_above_band_gap_eV": 0.0, "onset_of_direct_absorption_at_10_per_μm_eV": 2.08, "direct_absorption_at_589_nm_per_μm": 12, "efficiency_of_an_ideal_solar_cell_0.5_μm_thick_by_direct_absorption_percent": 22.6}, "structure": {"cell": {"a": 7.387}, "sites": [["Eu", "2a", 0, 0, 0], ["Cu", "6b", 0, 0.5, 0.5], ["Fe", "8c", 0.25, 0.25, 0.25], ["O", "24g", 0, 0.166, 0.3108]], "relaxed_in": "r²SCAN+U (U = 2.5 eV on Fe)", "starting_structure": "a measured one from the Crystallography Open Database"}, "ground_state": {"method": "r²SCAN+U", "program": "dft", "energy_above_hull_meV_per_atom": 7, "magnetic_order": "antiferromagnetic", "kind_of_order_is_decided_in_this_method": false}, "notes_on_the_results": {"notes": ["Every transition is moved up by 1.79 eV, which makes the least direct gap 2.00 eV, as in HSE06. That is also its band gap.", "The transition across r²SCAN+U's least direct gap is weak: its Kane energy 2|p|²/m is 0.03 eV, as a mean over polarisations. That is summed over the 5 transitions within about 0.03 eV of the lowest. The first transition at that point whose mean Kane energy is 1 eV or more lies 1.07 eV higher. But absorption is strong just above that gap, so the transition across the least direct gap doesn't describe the edge.", "The polarisations' onsets lie close together: their spread, from where one reaches 1 per μm to where all do, is 0.03 eV.", "Up to 9 eV, the mean ε₂, smoothed, has peaks of 3.0 at 2.2 eV, 14 at 3.2 eV, 7.3 at 4.9 eV and 11 at 5.9 eV.", "Light of 589 nm lies above the direct gap, so the index there is the real part of a complex one, which we haven't tested and which can change fast with the wavelength. The mean index doesn't rise from 656 nm to 486, where it is 3.18 and 3.07, so it has no Abbe number.", "Sunlight (AM1.5G) offers 14.6 mA/cm² above the band gap of 2.00 eV, of which a film 500 nm thick on a mirror, with no reflection at its front, absorbs 14.4. With only the radiative loss of a perfect absorber with that gap, a film's efficiency would be 22.6%. That is as uncertain as the absorption near the edge.", "The shift exceeds the gap that it corrects, so the strength of the absorption near the edge is uncertain. Where that absorption is strong, the index is uncertain too, even at long wavelengths. In a magnet one shift for all transitions is crude, and those within an ion's own shell, which colour many such crystals, are missing. Its magnetic order, with its orbitals, has less symmetry than the given structure, and so adds to any difference between polarisations. Domains, or warmth, would average that part out. r²SCAN+U misplaces the f levels of Eu, so the transitions from or to them are unreliable.", "The order of its spins splits polarisations that the given structure makes alike, so the spread of the onsets is unsure, and the birefringence may owe something to that order.", "The remaining notes are on the crystal's structure and ground state.", "Its Eu has a moment of about 6 μB, which marks it as trivalent, or nearly so. The real trivalent ion has no moment in its ground state, since its orbital moment, which is left out here, cancels its spin. r²SCAN+U also puts its one empty majority-spin 4f level at or just above the Fermi level, which closes any real gap or makes it far too narrow.", "The magnetic order is undecided, since the states that were compared may fill their orbitals differently.", "A distortion to a lower symmetry shifts atoms by up to 0.02 Å, which is averaged out in the structure that is given."]}, "run_times": {"this_property": ["HSE06 single point with band energies (40 atoms, 3×3×3 k-mesh, bands at 3 k-points, spin-polarised): 2.5 min on 32 vCPUs (AMD EPYC).", "r²SCAN+U single point with independent-particle optics, 2 runs (40 atoms, 108 k-points, spin-polarised): 4.0 min (1 k-point for the optics, 109 empty bands) and 4.1 h (162 empty bands) on 16 vCPUs (AMD EPYC).", "Together these used 69 vCPU-hours."]}}